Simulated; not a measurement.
{"formula": "La2Pt6ZnB", "space_group": "R-3m", "property": "electric field gradients and quadrupole couplings", "method": {"name": "r²SCAN", "program": "dft", "known_error": "These runs use's own PAW data, which differ from the ground state's."}, "notes": ["The gradients are for atoms at rest. Vzz is the tensor's principal value of largest size. A coupling is the size of eQVzz/h, for the isotope's tabulated quadrupole moment Q (Stone, IAEA, INDC(NDS)-0833, 2021).", "Spin–orbit coupling is left out, which can move the gradients at and beside Pt. In our tests it moved some heavy elements' by next to nothing, and Bi's in Bi₂Se₃ by over half.", "We haven't compared a gradient at Pt with measurement, so the known error doesn't cover it."], "caution": "Some of these results are doubtful; see the notes after them.", "structure": {"cell": {"a": 5.704, "c": 19.626}, "sites": [["La", "6c", 0, 0, 0.2852], ["Pt", "18h", 0.1602, 0.8398, 0.1037], ["Zn", "3a", 0, 0, 0], ["B", "3b", 0, 0, 0.5]], "relaxed_in": "r²SCAN", "starting_structure": "a calculated one from the Alexandria database"}, "values": {"sites": {"La": {"Vzz_1e21_V_per_m2": 3.69, "asymmetry": 0.0, "isotope": "139La", "quadrupole_coupling_size_MHz": 18.4, "highest_NQR_line_MHz": 3.94}, "Pt": {"Vzz_1e21_V_per_m2": -24.8, "asymmetry": 0.29, "Vzz_axis": "at 20° to its shortest bond (to B)"}, "Zn": {"Vzz_1e21_V_per_m2": -10.0, "asymmetry": 0.0, "isotope": "67Zn", "quadrupole_coupling_size_MHz": 29.6, "highest_NQR_line_MHz": 8.89}, "B": {"Vzz_1e21_V_per_m2": -0.19, "asymmetry": 0.0, "isotope": "11B", "quadrupole_coupling_size_MHz": 0.184, "highest_NQR_line_MHz": 0.092}}}, "ground_state": {"method": "r²SCAN", "program": "dft", "energy_above_hull_meV_per_atom": 14, "magnetic_order": "none"}, "notes_on_the_results": {"notes": ["By Löwdin's projections in the DFT code, Pt's d orbitals hold 8.99 electrons, and dxy + dx²−y² − (dxz + dyz)/2 − dz² is +0.19, with z along the axis of Vzz. These counts move charge from anions to cations, so they compare only between sites with like neighbours, and to about 0.03 electron. A positive imbalance makes Vzz more positive, but uneven p orbitals, which aren't counted, often outweigh it.", "The gradient at Pt is what is left of large parts that cancel.", "At La, Zn and B, a coarser mesh of k-points may change the gradient by up to a quarter, or by 0.04 × 10²¹ V/m² where it is small."]}, "run_times": {"this_property": ["r²SCAN single point with electric field gradients (10 atoms, 2,560 k-points): 2.6 min on 4 vCPUs (Intel Xeon).", "r²SCAN single point with electric field gradients on a coarser k-mesh as a check (10 atoms, 11×11×11 k-mesh): 1.9 min on 4 vCPUs (Intel Xeon).", "r²SCAN single point (10 atoms, 675 k-points): 35 s on 4 vCPUs (AMD EPYC).", "Together these used 20 vCPU-minutes."]}}